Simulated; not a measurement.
{"title": "Ge (second layer) + Si (top layer) → Ge (top layer) + Si (second layer), on Cl-covered Si(001)-2×1", "sort": "direct exchange between the top two layers", "process": "epitaxy on Si from the vapour, or its doping, pretreatment or contamination", "equation": "Ge (second layer) + Si (top layer) → Ge (top layer) + Si (second layer)", "surface": "Cl-covered Si(001)-2×1: rows of dimers, eight to a cell. Each dangling bond bears Cl.", "series": [{"series": "direct exchange between the top two layers, as the cover changes (dopant: Ge; crystal: Si; face: (001)-2×1)", "what_changes": "the cover", "here": "Cl"}, {"series": "direct exchange between the top two layers, as the dopant changes (crystal: Si; face: (001)-2×1; cover: Cl)", "what_changes": "the dopant", "here": "Ge"}, {"series": "direct exchange between the top two layers, as the strain changes (dopant: Ge; crystal: Si; face: (001)-2×1; cover: Cl)", "what_changes": "the strain", "here": "none"}], "method": {"slab": "The slab has 7 atomic layers, and was built at the bulk's r²SCAN+rVV10 lattice constants. Its lowest two layers are held, as is the underside's ending of H. The top's reconstruction and cover were chosen, and weren't tested against others. For this record DFT relaxed all but the 64 held atoms of the slab's 160 (GeSi₁₁₁H₃₂Cl₁₆), in a periodic cell of 15.37 by 15.37 Å at 90° (2.36 nm²) that is 25 Å high.", "dft": "Plane-wave PAW DFT in our DFT code, with a cutoff of 510 eV (around which the plane waves fade out), the single k-point (0.25, 0.25), Gaussian smearing of 0.02 eV and a dipole correction. Structures were converged on r²SCAN+rVV10's own forces, to 0.03 eV/Å unless a doubt says otherwise, by our optimiser, in which a learned potential only chooses the next point. Each energy is then a single point with a search for lower electronic states, magnetic ones included. The values in HSE06-D3(BJ), rev-vdW-DF2 and RPBE are such single points on r²SCAN+rVV10's structures, and not those methods' own minima or saddles. RPBE has no dispersion term, so can put a state that dispersion binds, as it does a large adsorbed molecule, far too high.", "search": "Paths were searched with the potential PET-MAD (PET-MAD-S 1.6, learned from r²SCAN without spin), with D3(BJ) added. It relaxed 32 chains of images to 2 given ends, and found 32 paths, repeats included. 4 of the lowest paths were then tried in DFT. The record gives one that runs downhill from the gas if there is one, and otherwise the lowest, preferring those without side reactions. Each saddle has a negative curvature in DFT, and was followed down on both sides. A lower path, or another reaction altogether, may exist.", "zero_point_terms": "They are harmonic, from the vibrations of 8 atoms at and around the reacting bonds, with all the others held. Each is for r²SCAN+rVV10's own states, and needn't suit a method whose value is between others.", "warnings": "The optimiser's points go through the program's interface for dynamics, which can warn of a trajectory's energy whenever the search jumps to an unrelated structure. A real change of electronic state at a given structure shows against its single point, and is then listed as a doubt."}, "known_errors": ["This sort of step hasn't been checked against measurements. Where 17 of our saddles' energies from the gas were set against experiments, mostly for small molecules on silicon and metals, r²SCAN+rVV10 was off by 0.38 eV on average (70% of their mean size), and too low in 16. On the same structures the error was 0.30 eV (55%) in rev-vdW-DF2, 0.28 eV (51%) in RPBE.", "In 94 random steps of this kind, a second search with two to four times the tries found a path more than 0.1 eV lower, or one with no barrier, in 6, where barriers averaged 1.0 eV. Six slower ones hadn't ended, and neither search can find a mechanism that wasn't among its routes.", "On our structures, mostly of non-metals, VASP's single points repeated 133 of r²SCAN+rVV10's barriers to 0.008 eV on average (1% of their mean size), and 159 reaction energies to 0.012 eV (1%). A finer k-mesh moved such values by under 0.01 eV on average (under 1%), and by 0.17 eV at most.", "Energies are electronic ones, extrapolated to no smearing, with no zero-point, thermal or entropy terms and no spin–orbit coupling. They hold for this slab and coverage, and the slab's size wasn't varied for this case."], "reacting_bonds": {"site_and_mechanism": "the two bonded atoms swap places directly, with no adatom or vacancy to help"}, "outcome": "Three saddles were found on the path.", "values": [{"quantity": "barrier", "definition": "The energy of saddle 2 less that of the surface before the step. It's the path's largest rise from a minimum to a later saddle.", "eV": {"r²SCAN+rVV10": 3.58, "HSE06-D3(BJ)": 3.71, "rev-vdW-DF2": 3.21, "RPBE": 3.25}, "agreement": "The slab's 3 methods with dispersion span 0.50 eV, or 14% of r²SCAN+rVV10's value.", "zero_point_term_to_add_eV": {"r²SCAN+rVV10": -0.05}}, {"quantity": "reverse barrier", "definition": "The energy of saddle 2 less that of the path's end. It's the largest such rise on the way back from the path's end.", "eV": {"r²SCAN+rVV10": 3.23, "HSE06-D3(BJ)": 3.37, "rev-vdW-DF2": 2.9, "RPBE": 2.97}, "agreement": "The slab's 3 methods with dispersion span 0.47 eV, or 15% of r²SCAN+rVV10's value.", "zero_point_term_to_add_eV": {"r²SCAN+rVV10": -0.04}}, {"quantity": "reaction energy", "definition": "The energy of the path's end less that of the surface before the step. It's negative where the step releases energy. The product is the minimum in which this path ends, and may not be the lowest.", "eV": {"r²SCAN+rVV10": 0.35, "HSE06-D3(BJ)": 0.33, "rev-vdW-DF2": 0.31, "RPBE": 0.28}, "agreement": "The slab's 3 methods with dispersion agree on the sign, and span 0.04 eV, or 11% of r²SCAN+rVV10's value. RPBE, without dispersion, has the same sign as r²SCAN+rVV10.", "zero_point_term_to_add_eV": {"r²SCAN+rVV10": 0.0}}], "rate_constants": {"about": "log₁₀ of rates in s⁻¹ over one saddle at one site, by harmonic transition-state theory. Each takes its method's energies, and r²SCAN+rVV10's quantum vibrations of the atoms that the zero-point terms cover, with those under 50 cm⁻¹ raised to that. The spread is that of the methods with dispersion. It isn't the whole error, since tunnelling, other paths, anharmonic motion and the other atoms' entropy are left out. None is given where a barrier is too low for the theory, or from a molecule that the method binds by under 3kT. They haven't been checked against measurements, and aren't rates of growth or etching.", "tables": [{"of": "From the surface before the step over saddle 2.", "rates": [{"celsius": 400, "log10_per_second": {"r²SCAN+rVV10": -13.2, "HSE06-D3(BJ)": -14.1, "rev-vdW-DF2": -10.4, "RPBE": -10.7}, "spread_in_decades": 3.7}, {"celsius": 600, "log10_per_second": {"r²SCAN+rVV10": -7.0, "HSE06-D3(BJ)": -7.8, "rev-vdW-DF2": -4.9, "RPBE": -5.2}, "spread_in_decades": 2.9}, {"celsius": 800, "log10_per_second": {"r²SCAN+rVV10": -3.2, "HSE06-D3(BJ)": -3.8, "rev-vdW-DF2": -1.5, "RPBE": -1.7}, "spread_in_decades": 2.3}, {"celsius": 1000, "log10_per_second": {"r²SCAN+rVV10": -0.6, "HSE06-D3(BJ)": -1.1, "rev-vdW-DF2": 0.9, "RPBE": 0.7}, "spread_in_decades": 2.0}]}, {"of": "Backwards from the path's end over saddle 2.", "rates": [{"celsius": 400, "log10_per_second": {"r²SCAN+rVV10": -10.7, "HSE06-D3(BJ)": -11.8, "rev-vdW-DF2": -8.2, "RPBE": -8.7}, "spread_in_decades": 3.6}, {"celsius": 600, "log10_per_second": {"r²SCAN+rVV10": -5.2, "HSE06-D3(BJ)": -6.0, "rev-vdW-DF2": -3.2, "RPBE": -3.6}, "spread_in_decades": 2.8}, {"celsius": 800, "log10_per_second": {"r²SCAN+rVV10": -1.7, "HSE06-D3(BJ)": -2.4, "rev-vdW-DF2": -0.1, "RPBE": -0.5}, "spread_in_decades": 2.3}, {"celsius": 1000, "log10_per_second": {"r²SCAN+rVV10": 0.7, "HSE06-D3(BJ)": 0.1, "rev-vdW-DF2": 2.0, "RPBE": 1.7}, "spread_in_decades": 1.9}]}]}, "states": {"about": "All of these are r²SCAN+rVV10's, unless a key names another method. An atom's number is its place in the cell, and a bonded neighbour is any atom within about 1.3 times the sum of the covalent radii, which at a saddle can be a mere contact. Energies count from the surface before the step, with any arriving gas far away. An imaginary wavenumber is from DFT's curvature along a direction that the optimiser's model gave, so its size is a lower limit. Bader's charges are left out where their basins were doubtful, and on a slab with covalent bonds between like atoms, where their signs can mislead. Löwdin's are on another scale, and are too positive by the electrons that their orbitals miss, as their mean shows. A slab's gap and edges are those of the whole thin slab at its k-points, surface states and underside included, so they aren't the material's own. Those points omit Γ, so they can overstate even the slab's gap, and serve only to compare states. The dipole is the whole cell's, and is positive where its positive end is on top.", "in_order": [{"state": "the surface before the step", "is": "a minimum", "energy_eV": 0.0, "bonded_neighbours_Å": {"Si11": "Cl159 2.06, Si27 2.35, Si12 2.42, Ge23 2.39", "Ge23": "Si11 2.39, Si7 2.39, Si39 2.40, Si38 2.40"}, "loewdin_charges_e": {"Si11": 0.4, "Ge23": -0.12, "mean of all atoms": 0.04}, "gap_eV": {"r²SCAN+rVV10": 1.84, "HSE06-D3(BJ)": 2.31}, "band_edges_from_the_vacuum_eV": {"r²SCAN+rVV10": {"highest_filled": -6.37, "lowest_empty": -4.52}, "HSE06-D3(BJ)": {"highest_filled": -6.71, "lowest_empty": -4.4}}, "dipole_e_Å": -1.18}, {"state": "the path's start", "is": "a minimum", "energy_eV": 0.0}, {"state": "saddle 1", "is": "a saddle", "energy_eV": 3.04, "imaginary_wavenumber_per_cm": 253, "bonded_neighbours_Å": {"Si11": "Cl159 2.02, Ge23 2.25, Si12 2.41, Si7 2.69", "Ge23": "Si11 2.25, Si38 2.37, Si39 2.40, Si7 2.92"}, "loewdin_charges_e": {"Si11": 0.51, "Ge23": 0.03, "mean of all atoms": 0.04}, "gap_eV": {"r²SCAN+rVV10": 0.55, "HSE06-D3(BJ)": 0.9}, "dipole_e_Å": -1.13, "other_bonds_since_the_reactants": "Si7–Si11 formed, and Si11–Si27 parted"}, {"state": "intermediate 1", "is": "a minimum", "energy_eV": 1.99, "other_bonds_since_the_reactants": "Si7–Si11 and Ge23–Si27 formed, and Si7–Ge23 and Si11–Si27 parted"}, {"state": "saddle 2", "is": "a saddle", "energy_eV": 3.58, "imaginary_wavenumber_per_cm": 200, "bonded_neighbours_Å": {"Si11": "Ge23 2.23, Si7 2.36, Si12 2.40, Si39 2.61, Cl159 2.43", "Ge23": "Si11 2.23, Si27 2.44, Si38 2.48, Cl159 2.63"}, "loewdin_charges_e": {"Si11": 0.25, "Ge23": 0.2, "mean of all atoms": 0.04}, "gap_eV": {"r²SCAN+rVV10": 1.0, "HSE06-D3(BJ)": 1.39}, "dipole_e_Å": -1.22, "other_bonds_since_the_reactants": "Si7–Si11, Si11–Si39, Ge23–Si27 and Ge23–Cl159 formed, and Si7–Ge23, Si11–Si27 and Ge23–Si39 parted"}, {"state": "intermediate 2", "is": "a minimum", "energy_eV": 2.58, "other_bonds_since_the_reactants": "Si7–Si11, Si11–Si39, Ge23–Si27 and Ge23–Cl159 formed, and Si7–Ge23, Si11–Si27, Si11–Cl159 and Ge23–Si39 parted"}, {"state": "saddle 3", "is": "a saddle", "energy_eV": 3.55, "imaginary_wavenumber_per_cm": 212, "bonded_neighbours_Å": {"Si11": "Ge23 2.26, Si39 2.31, Si7 2.34, Si12 2.61", "Ge23": "Cl159 2.14, Si11 2.26, Si27 2.38"}, "loewdin_charges_e": {"Si11": 0.14, "Ge23": 0.4, "mean of all atoms": 0.04}, "gap_eV": {"r²SCAN+rVV10": 0.64, "HSE06-D3(BJ)": 0.98}, "dipole_e_Å": -1.07, "other_bonds_since_the_reactants": "Si7–Si11, Si11–Si39, Ge23–Si27 and Ge23–Cl159 formed, and Si7–Ge23, Si11–Si27, Si11–Cl159, Ge23–Si38 and Ge23–Si39 parted"}, {"state": "the path's end", "is": "a minimum", "energy_eV": 0.35, "bonded_neighbours_Å": {"Si11": "Si7 2.35, Si39 2.35, Si38 2.37, Ge23 2.40", "Ge23": "Cl159 2.16, Si27 2.40, Si11 2.40, Si12 2.46"}, "loewdin_charges_e": {"Si11": 0.02, "Ge23": 0.25, "mean of all atoms": 0.04}, "gap_eV": {"r²SCAN+rVV10": 1.84, "HSE06-D3(BJ)": 2.31}, "dipole_e_Å": -1.24, "other_bonds_since_the_reactants": "Si7–Si11, Si11–Si38, Si11–Si39, Si12–Ge23, Ge23–Si27 and Ge23–Cl159 formed, and Si7–Ge23, Si11–Si12, Si11–Si27, Si11–Cl159, Ge23–Si38 and Ge23–Si39 parted"}]}, "structures": {"about": "Positions in Å of the reacting groups and the atoms that hold them, with the vacuum along +z. The slab is periodic in its plane, so two bonded atoms may be printed a cell apart. The minima and saddles are r²SCAN+rVV10's.", "the path's start": "Si7 8.42 3.81 15.01; Si11 8.41 7.72 15.01; Si12 10.83 7.69 14.99; Ge23 7.76 5.76 13.80; Si27 7.78 9.62 13.77; Si38 5.74 5.77 12.50; Si39 9.62 5.77 12.28; Cl159 7.73 7.72 16.95", "saddle 1": "Si7 8.69 3.95 15.26; Si11 8.74 6.63 15.45; Si12 10.96 7.47 15.05; Ge23 7.68 6.08 13.55; Si27 7.71 9.46 13.87; Si38 5.63 5.80 12.41; Si39 9.68 5.75 12.27; Cl159 7.82 7.13 17.19", "saddle 2": "Si7 8.84 3.79 15.29; Si11 8.89 6.12 14.92; Si12 10.97 7.31 15.04; Ge23 7.16 7.23 14.07; Si27 7.57 9.59 13.62; Si38 5.69 5.98 12.51; Si39 9.65 5.70 12.46; Cl159 7.46 7.01 16.67", "saddle 3": "Si7 8.72 3.82 15.19; Si11 8.70 5.98 14.30; Si12 10.80 7.38 14.96; Ge23 7.44 7.76 14.90; Si27 7.63 9.79 13.66; Si38 5.92 5.84 12.65; Si39 9.77 5.75 12.27; Cl159 7.02 7.92 16.99", "the path's end": "Si7 8.40 3.83 14.99; Si11 7.77 5.73 13.76; Si12 10.87 7.69 14.99; Ge23 8.41 7.69 14.99; Si27 7.77 9.65 13.76; Si38 5.76 5.76 12.51; Si39 9.61 5.76 12.29; Cl159 7.68 7.68 17.02"}, "run_times": ["r²SCAN+rVV10 relaxation in our DFT code, with the learned potential PET-MAD choosing the steps, 4 runs (160 atoms): 46 to 49 s each on 16 vCPUs (AMD EPYC).", "r²SCAN+rVV10 single point in our DFT code, with a search for lower electronic states, 11 runs (160 atoms): 80 to 198 s each on 16 vCPUs (AMD EPYC, Intel Xeon).", "search for the step's paths with the learned potential PET-MAD and D3(BJ) (160 atoms): 3,338 s on 16 vCPUs (Intel Xeon).", "r²SCAN+rVV10 search for saddles and their ends in our DFT code, with the learned potential PET-MAD choosing the steps (160 atoms): 1,605 s on 16 vCPUs (AMD EPYC).", "rev-vdW-DF2 single point in our DFT code, with a search for lower electronic states (160 atoms): 66 s on 16 vCPUs (AMD EPYC).", "RPBE single point in our DFT code, with a search for lower electronic states (160 atoms): 43 s on 16 vCPUs (AMD EPYC).", "HSE06-D3(BJ) single point in our DFT code, with a search for lower electronic states (160 atoms): 24 s on one H200.", "rev-vdW-DF2 single points on 4 structures in our DFT code, with a search for lower electronic states (160 atoms): 420 s on 16 vCPUs (AMD EPYC).", "RPBE single points on 4 structures in our DFT code, with a search for lower electronic states (160 atoms): 298 s on 16 vCPUs (AMD EPYC).", "HSE06-D3(BJ) single points on 4 structures in our DFT code, with a search for lower electronic states (160 atoms): 103 s on one H200.", "r²SCAN+rVV10 force constants by finite differences in our DFT code, 5 runs (160 atoms): 453 to 828 s each on 16 vCPUs (AMD EPYC)."]}